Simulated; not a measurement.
{"formula": "AgZnPO4", "space_group": "P2_1", "property": "point defect", "of": {"defect": "C on O's site", "site": ["O", "2a", 0.3289, 0.4717, 0.163]}, "method": {"name": "r²SCAN supercell at one k-point, searched from several starting structures in PBEsol, corrected for its size, and set against HSE06's band edges", "program": "VASP 6.6.1, with our DFT code for the band edges and the permittivity, and pydefect 0.10.1 for the correction", "known_error": "Twenty-four acceptors' levels were 0.26 eV from measured ones on average, and mostly too deep; formation energies were 0.5 eV off for Schottky and Frenkel pairs, nearly all in halides, and a like calculation of neutral oxygen vacancies was 0.8 eV off."}, "notes": ["The remaining notes are on the crystal's structure and ground state.", "r²SCAN puts Cu's and Ag's filled d levels too high, so such a compound's gap is typically 0.8 to 1.5 eV too narrow, and can close."], "caution": "Some of these results are doubtful; see the notes after them.", "values": {"host_band_gap_eV": 3.89, "stable_charges": [2, 1, 0, -1, -2], "transition_levels": [{"charges": "+2/+1", "above_valence_band_eV": 0.29, "below_conduction_band_eV": 3.6}, {"charges": "+1/0", "above_valence_band_eV": 1.24, "below_conduction_band_eV": 2.65}, {"charges": "0/-1", "above_valence_band_eV": 2.59, "below_conduction_band_eV": 1.31}, {"charges": "-1/-2", "above_valence_band_eV": 3.29, "below_conduction_band_eV": 0.61}], "formation_energy_with_fermi_level_at_valence_band_top_eV": {"+2": 6.23, "+1": 6.52, "0": 7.76, "-1": 10.35, "-2": 13.63}, "formation_energy_with_fermi_level_in_mid_gap_eV": 7.76, "growth_for_these_energies": {"chemical_potentials_from_elements_at_0_K_eV": {"C": -2.09, "O": -1.04}, "in_equilibrium_with": ["elemental Ag", "solid Ag₃PO₄ (structure by analogy)", "solid Zn₃(PO₄)₂ from the Materials Project", "solid ZnCO₃ from the Materials Project", "solid Zn₂P₂O₇ from the Materials Project"]}, "unpaired_electrons": {"+2": 0, "+1": 1, "0": 2, "-1": 1, "-2": 0}, "capture_of_a_carrier": {"charge_before": -1, "captures": "hole", "zero_phonon_line_eV": 2.59, "relaxation_energy_eV": 0.97, "mean_phonon_energy_meV": 40, "huang_rhys_factor": null, "classical_barrier_to_nonradiative_capture_eV": 0.67, "emission_peak_if_radiative_eV": 1.62, "emission_width_at_300_K_eV": 0.58}}, "structure": {"cell": {"a": 5.009, "b": 8.322, "c": 8.889, "beta": 90.42}, "sites": [["Ag", "2a", 0.0392, 0, -0.0018], ["Ag", "2a", 0.459, 0.0055, 0.5073], ["Zn", "2a", 0.0555, 0.6927, 0.6689], ["Zn", "2a", 0.4785, 0.6879, 0.171], ["P", "2a", 0.0211, 0.3098, 0.6652], ["P", "2a", 0.4368, 0.2979, 0.1655], ["O", "2a", 0.1574, 0.7789, 0.474], ["O", "2a", 0.1641, 0.8195, 0.1967], ["O", "2a", 0.1734, 0.4703, 0.6519], ["O", "2a", 0.2301, 0.1745, 0.6821], ["O", "2a", 0.2565, 0.798, 0.8266], ["O", "2a", 0.3243, 0.2101, 0.3039], ["O", "2a", 0.3289, 0.4717, 0.163], ["O", "2a", 0.3403, 0.2139, 0.0199]], "relaxed_in": "r²SCAN", "starting_structure": "a calculated one from the Alexandria database"}, "ground_state": {"method": "r²SCAN", "program": "our DFT code", "energy_above_hull_meV_per_atom": 9, "magnetic_order": "none"}, "notes_on_the_results": {"notes": ["Charges from +2 to −2 were calculated, in a supercell of 56 atoms whose images lie 9.7 Å apart. There, at one mean-value k-point, away from Γ, VASP relaxed 18 defect structures with PBEsol, and then, with r²SCAN, the best at each charge that the defect held. A relaxation stops, often at its first step in the second functional, once it is predicted to gain under 4 meV more in the first or 8 meV in the second, and that gain is counted. One that runs out of steps may have up to 50 meV left. The size correction (after Kumagai and Oba) uses a static permittivity of 8.0 to 8.6 by axis. Of two sites it is on the one that is lowest at a charge of −2, by 0.41 eV in PBEsol. Its other charges were started only there, and on another site its levels may differ. Of the eight sites that O has, only three were calculated.", "Aligned by the mean electrostatic potential, HSE06's valence-band top lies 0.95 eV below r²SCAN's, and its conduction-band bottom 0.48 eV above r²SCAN's, whose gap is 2.46 eV with the supercell's settings. Unless it is said below, a deep level stays put while those edges move, so its depth changes by that edge's shift.", "At a charge of −2, it has 1 P at 1.68 Å, 1 Zn at 1.95 Å and 2 Ag at 2.17 to 2.22 Å, where O had 1 P at 1.54 Å, 1 Zn at 1.95 Å and 1 Ag at 2.34 Å, and lies 0.4 Å off the site, and one Ag atom has moved 1.3 Å towards the defect's site. At a charge of −1, with one unpaired electron and 43% of the atoms' spin on one C, it has 1 P at 1.71 Å, 1 Zn at 1.97 Å and 2 Ag at 2.18 Å, where O had 1 P at 1.54 Å, 1 Zn at 1.95 Å and 1 Ag at 2.34 Å, and lies 0.3 Å off the site, and one Ag atom has moved 1.2 Å towards the defect's site. At a charge of 0, with two unpaired electrons and 44% of the atoms' spin on one C, it has 1 P at 1.74 Å, 1 Zn at 1.99 Å and 2 Ag at 2.14 to 2.33 Å, where O had 1 P at 1.54 Å, 1 Zn at 1.95 Å and 1 Ag at 2.34 Å, and lies 0.8 Å off the site, and one O atom has moved 1.1 Å off its site. At a charge of +1, with one unpaired electron and 53% of the atoms' spin on one C, it has 1 P at 1.76 Å, 1 Zn at 2.04 Å and 2 Ag at 2.11 to 2.22 Å, where O had 1 P at 1.54 Å and 1 Zn at 1.95 Å, and lies 0.8 Å off the site, and 2 O atoms have moved 1.1 to 1.2 Å off their sites. At a charge of +2, it has 1 O at 1.38 Å, where O had 1 P at 1.54 Å and 1 Zn at 1.95 Å (of which 1 Zn is now 2.21 Å away and 1 P is now 1.78 Å away), and lies 0.7 Å off the site, and one O atom has moved 0.8 Å towards the defect's site.", "By these energies the crystal can't form from O₂ at 1000 K and 1 bar (−1.10 eV for O), so the growth that needs the least of that gas is taken, whether or not it is the best.", "At a charge of −1 the defect can capture a hole from the valence-band top, which frees 2.59 eV. The atoms then move, by 12.4 amu^½ Å in mass-weighted distance, and give 0.97 eV to phonons, so the emission peaks at 1.62 eV. Of that relaxation, 0.41 eV is the correction for the cell's size, mostly for the ions' polarisation beyond it. The motion and its forces are only those within the cell. By the forces that set off that motion, the phonons' mean energy is 40 meV, and so the Huang–Rhys factor is 24. That makes the band 0.47 eV wide at half its height in the cold, and 0.58 eV at 300 K. The two states' parabolas cross 0.67 eV up, which is the classical barrier to capture without light. Any error in HSE06's gap passes into these energies. Stiff modes rule the phonons' mean energy, and far softer ones the atoms' motion, so that Huang–Rhys factor can't be trusted. The hole is taken from its band's edge, though by this method it first traps itself in this crystal, by 1.08 eV, which would lower the zero-phonon line by as much. In our tests in GaN, this method's emission peaks were 0.15 to 0.9 eV too low.", "It didn't settle on every site, so a lower one may have been missed. That near the valence-band top, and at so high a charge, (+2/+1) may not lie in the gap at all, given the error of the correction for the cell's size.", "The level (+2/+1) lies inside r²SCAN's own valence band, and would leave the gap if it moved with that edge to HSE06's. By this method, the last hole at a charge of +2 is bound hardly more deeply, if at all, than one that traps itself in the perfect crystal, which gains 1.08 eV with its self-interaction avoided. So it may belong or pass to the host, and that charge may not be stable. Each charge's spin was chosen at a k-point that splits degenerate levels, and in PBEsol unless another came close there, so a higher one may be the true one. Only the nearest neighbours are listed, so longer bonds may be left out. HSE06 often makes so wide a gap too narrow, by a few tenths of an eV or, in the widest, by over 2 eV, so levels may lie further from one edge or both than is given, and one just inside the true gap may be missed. The edges' error also passes into the formation energies of charged states, and of those with a shallow or localised carrier.", "The remaining notes are on the crystal's structure and ground state.", "The crystal lies 9 meV per atom above another structure of this formula, a measured one (COD 2228075) in space group P2_1/c."]}, "run_times": {"this_property": ["Our DFT code, r²SCAN single point (28 atoms, 24 k-points): 37 s on 4 vCPUs (Intel Xeon).", "Our DFT code, HSE06 single point with band energies (28 atoms, 45 k-points, bands at 4 k-points): 10 min on 16 vCPUs (Intel Xeon).", "Our DFT code, r²SCAN single point with band energies (28 atoms, 54 k-points, bands at 4 k-points): 16 s on 16 vCPUs (Intel Xeon).", "Our DFT code, r²SCAN DFPT Γ-point phonons, permittivity and Born charges with their ground state (28 atoms, 54 k-points, further k-points of its own for the field's response): 5.4 min on 16 vCPUs (Intel Xeon).", "pydefect, finite-size charge corrections, 24 runs: 2 to 3 s each on 4 vCPUs, summing to 53 s.", "Its runs, timed or not, include those on the perfect crystal, and any on an element, but not those behind its hull of competing phases."]}}